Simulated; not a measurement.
{"formula": "Ca3UPu2N6", "space_group": "C2/m", "property": "magnetic ground state among collinear orders", "method": {"name": "r²SCAN", "program": "dft", "known_error": "On compounds of Ce, Yb and the actinides in our tests, it told rightly whether a magnet has a net moment or is an antiferromagnet in 29 of 41, and gave moments to 30 of 43 that have no magnetic order."}, "notes": ["The moments are spins alone, and a site's is that within a sphere whose radius is about 0.4 of its atom's shortest bond.", "A label such as N1 counts that element's sites, in the structure's order.", "The values with spin–orbit coupling rest on a further run, with no atom moved and the spins started along c. All the others leave it out. A small change in an actinide's spin doesn't show that the coupling matters little.", "The polarisation is averaged over about 0.1 eV.", "A partly filled 5f shell has several states in r²SCAN, and a calculation can end in one that is up to 0.1 eV per atom above the lowest, with another gap and another ranking of the magnetic orders. In our tests, r²SCAN's volumes for metals with moments on uranium, plutonium or americium ran from 6% too small to 15% too large. In our tests against measurement, r²SCAN bound U₂N₃ too strongly, by 0.12 to 0.15 eV per atom, though it had UN's formation energy right.", "The moments on uranium and plutonium are the spins alone, without the orbital moment, which opposes the spin and is usually as large or larger. The real moments on uranium and plutonium, and their order, may be quite different, and in many such metals they vanish. With five 5f electrons plutonium's real moment is about 1 μB at most, and with six it is zero, so a larger spin here doesn't mean a larger real moment.", "r²SCAN can give a metal moments that are too large, or that the real one lacks, and can choose the wrong order."], "caution": "Some of these results are doubtful; see the notes after them.", "values": {"magnetic_order": "ferromagnetic", "kind_of_order_is_decided_in_this_method": false, "net_moment_μB_per_formula_unit": 10.0, "magnetisation_T": 0.64, "site_moments_μB": {"U": 0.99, "Pu": 4.01, "N1": -0.11, "N2": -0.11}, "spin_polarisation_at_fermi_level_percent": 100, "whole_band_gap_of_the_insulating_spin_eV": 2.15, "with_spin_orbit": {"sizes_of_spin_moments_μB": {"U": 0.91, "Pu": 3.81}, "net_spin_moment_μB_per_formula_unit": 9.62}, "without_it_on_the_same_k_points": {"sizes_of_spin_moments_μB": {"U": 0.99, "Pu": 4.01}, "net_spin_moment_μB_per_formula_unit": 10.0}, "list_of_orders_from_another_structure_or_filling": [{"order": "spins opposed in 1/3 of the Pu–Pu pairs at 3.51 Å, none of the U–U pairs at 6.03 Å and 1/4 of the Pu–Pu pairs at 6.04 Å", "energy_meV_per_magnetic_atom": -26}, {"order": "spins opposed in 1/3 of the Pu–Pu pairs at 3.51 Å, all of the U–U pairs at 6.03 Å and 3/4 of the Pu–Pu pairs at 6.04 Å", "energy_meV_per_magnetic_atom": -25}, {"order": "spins opposed in 1/3 of the Pu–Pu pairs at 3.51 Å, all of the U–U pairs at 6.03 Å and all of the Pu–Pu pairs at 6.04 Å", "energy_meV_per_magnetic_atom": -15.1}, {"order": "parallel spins", "energy_meV_per_magnetic_atom": 0}, {"order": "spins opposed in all of the Pu–Pu pairs at 3.51 Å, none of the U–U pairs at 6.03 Å and half of the Pu–Pu pairs at 6.04 Å", "energy_meV_per_magnetic_atom": 28}]}, "structure": {"cell": {"a": 6.081, "b": 10.555, "c": 6.045, "beta": 109.81}, "sites": [["Ca", "2a", 0, 0, 0], ["Ca", "4g", 0, 0.3342, 0], ["U", "2d", 0, 0.5, 0.5], ["Pu", "4h", 0, 0.1672, 0.5], ["N", "4i", 0.2507, 0, 0.7151], ["N", "8j", 0.2319, 0.3413, 0.7209]], "relaxed_in": "r²SCAN", "starting_structure": "a calculated one from the Alexandria database"}, "ground_state": {"method": "r²SCAN", "program": "dft", "energy_above_hull_meV_per_atom": 11}, "notes_on_the_results": {"notes": ["By their coarse meshes of k-points, the list's energies can be several meV off.", "The magnetic order is undecided, since an order that lay near or below parallel spins in rougher runs has no final run on this structure. The values are for the lowest that has one.", "This is the lowest state found from 18 collinear starts. The list's distances and energies, per U or Pu atom, are from rougher runs with fewer k-points, on the structure to which parallel spins first relaxed. With the two compared states relaxed and with the full k-points, the best other state lies 27 meV per U or Pu atom higher. The list leaves out further states, from −15.1 up.", "Parallel spins gain 60 meV per U or Pu atom by a distortion that changes the crystal's symmetry, to which an opposed order led. Much of that gain may come from another filling of the f orbitals, and not from the atoms' moves.", "A distortion to a lower symmetry strains the crystal by up to 0.4% and shifts atoms by up to 0.03 Å, which is averaged out in the structure that is given. Before that averaging, Pu has 6 N at 2.40 to 2.45 Å; U has 6 N (2 at 2.28, 2 at 2.31 and 2 at 2.32 Å).", "Another order, which lay 25 meV per U or Pu atom below parallel spins in the rougher runs, has no final run on this state's structure. So their lead may be smaller.", "The list is from before parallel spins gained 60 meV per U or Pu atom, so its differences hold much of that gain, and aren't couplings of the spins.", "It is a half-metal, with its gap in the minority spin. DFT can miss strong correlation in the 5f bands of uranium and plutonium, so the real states at the Fermi level may be quite different.", "Spin–orbit coupling takes the ground state's density of states at the Fermi level from 0.26 to 0.34 per eV per atom."]}}